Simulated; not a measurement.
{"formula": "GaZr2Te4", "space_group": "C2/m", "property": "Bader charges", "method": {"name": "r²SCAN+rVV10, with Bader's analysis of the density", "program": "our DFT code", "known_error": "In our tests on over 100 crystals, our DFT code's and VASP's mean charges of an element differed by 0.01 e in the median, and by about 0.3 e at most, in perchlorates, where our DFT code's match a calculation with all the electrons."}, "notes": ["A Bader charge is not an oxidation state: in a salt it's usually smaller, and in an alloy it also counts how the atoms share the space.", "Our own script averages the atoms' charges, and gives any maximum of the density on a bond between two like atoms of a non-metal or metalloid to those atoms.", "Electrons between the atoms, as in an electride, count as an atom's unless the density has a maximum there.", "The values leave out spin–orbit coupling."], "structure": {"cell": {"a": 16.99, "b": 3.985, "c": 6.904, "beta": 113.48}, "sites": [["Ga", "2a", 0, 0, 0], ["Zr", "4i", 0.2533, 0, 0.26], ["Te", "4i", 0.1326, 0, 0.4673], ["Te", "4i", 0.3631, 0, 0.0273]], "relaxed_in": "r²SCAN+rVV10", "starting_structure": "a calculated one from the Alexandria database"}, "values": {"mean_charges_e": {"Ga": 0.46, "Zr": 1.7, "Te": -0.96}, "mean_basin_volumes_Å3": {"Ga": 22.5, "Zr": 15.4, "Te": 40.1}}, "ground_state": {"method": "r²SCAN+rVV10", "program": "our DFT code", "energy_above_hull_meV_per_atom": 108, "magnetic_order": "none"}, "run_times": {"this_property": ["Our DFT code, r²SCAN+rVV10 single point with Bader charges (7 atoms, 450 k-points): 13 s on 16 vCPUs (AMD EPYC)."]}}